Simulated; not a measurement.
{"formula": "Ba2ZnF6", "space_group": "Cmce", "property": "surface energy and band edges", "of": {"face": "(0 0 1)", "termination": "half a plane of F, with F at 0.31 Å beneath it as cut"}, "method": {"name": "r²SCAN on a slab, with HSE06 for the band edges that are marked so", "program": "dft", "known_error": "In our tests on ten faces, ionisation energies were on average 0.4 eV off in HSE06 and 0.8 in r²SCAN, and up to 1.1 and 1.7 too low (MgO), and seven faces' affinities 0.3 and 0.4 eV off on average, and up to 0.9 and 1.2; the surface energy is untested."}, "notes": ["The band edges are the crystal's own, and leave out the face's states in the gap.", "The cut leaves half of one plane on each side, and a face that ends in a whole plane can have very different values.", "The cut breaks 17.1 Ba–F (2.60 to 2.94 Å) and 4.3 Zn–F (2.09 Å) bonds per nm², for the two new faces together.", "The slab is bare and stoichiometric. A learned potential (PET-OMat) chose its cut and starting positions, from which r²SCAN relaxed it, with its middle held. A reconstruction may have been missed.", "The remaining notes are on the crystal's structure and ground state.", "The gap of a halide in r²SCAN is typically 25 to 35% too narrow, by our tests."], "structure": {"cell": {"a": 16.207, "b": 5.787, "c": 5.787}, "sites": [["Ba", "8d", 0.3491, 0, 0], ["Zn", "4a", 0, 0, 0], ["F", "8d", 0.1192, 0, 0], ["F", "8e", 0.25, 0.2483, 0.25], ["F", "8f", 0, 0.1968, 0.6968]], "relaxed_in": "r²SCAN", "starting_structure": "a guess, made by putting other elements into another crystal's structure, and relaxing or resizing it with learned potentials", "slab": {"atoms": 54, "thickness_A": 17.4, "surface_cell": {"a": 5.79, "b": 8.6, "gamma": 70.4}}}, "values": {"surface_energy_J_per_m2": 0.6, "ionisation_energy_eV": 7.31, "electron_affinity_eV": 1.54, "ionisation_energy_hse06_eV": 8.61, "electron_affinity_hse06_eV": 1.19, "gap_at_face_eV": 5.58, "empty_surface_states_below_conduction_bottom_eV": 0.2, "tensile_surface_stress_averaged_over_directions_N_per_m": 0.5, "outer_atoms_move_out_from_slab_middle_A": {"F": -0.01}}, "ground_state": {"method": "r²SCAN", "program": "dft", "energy_above_hull_meV_per_atom": 0, "magnetic_order": "none"}, "run_times": {"this_property": ["The learned potential PET-OMat, first guess at the structure, which DFT may not use (18 atoms): 7 s on 4 vCPUs (AMD EPYC).", "The learned potential PET-OMat, screening and relaxations of candidate slabs, 3 runs (at most 128 atoms): from 64 s (1 face) to 9.7 min (14 faces) on 16 vCPUs (AMD EPYC), summing to 12 min.", "r²SCAN relaxation in a fixed cell, 6 runs (cell with vacuum): from 21 s (36 atoms, 6 k-points, 7 steps) to 71 s (108 atoms, 4 k-points, 7 steps) on 16 vCPUs (AMD EPYC), summing to 3.6 min.", "r²SCAN single point, 7 runs (cell with vacuum): from 20 s (72 atoms, 4 k-points) to 45 s (108 atoms, 6 k-points) on 16 vCPUs (AMD EPYC), summing to 3.2 min.", "r²SCAN single point, 5 runs: from 13 s (18 atoms, 60 k-points) to 36 s (36 atoms, 6 k-points, cell with vacuum) on 4 vCPUs (AMD EPYC), summing to 1.8 min.", "r²SCAN single point with band energies, 3 runs (cell with vacuum): from 61 s (54 atoms, 12 k-points, bands at 22 k-points) to 2.3 min (108 atoms, 6 k-points, bands at 17 k-points) on 16 vCPUs (AMD EPYC), summing to 4.3 min.", "r²SCAN single point with band energies, 2 runs (18 atoms, bands at 1 k-point): 9 s (24 k-points) and 9 s (36 k-points) on 4 vCPUs (AMD EPYC).", "HSE06 single point, 4 runs: from 12 s (18 atoms, 24 k-points) to 1.8 min (72 atoms, 4 k-points, cell with vacuum) on 16 vCPUs (AMD EPYC), summing to 3.8 min.", "Together these used 7.3 vCPU-hours.", "These runs were for 3 cuts of its faces together."]}}